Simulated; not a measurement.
{"formula": "TaNb2Pd", "space_group": "Cmmm", "property": "Bader charges", "method": {"name": "r²SCAN, with Bader's analysis of the density", "program": "our DFT code", "known_error": "In our tests on over 100 crystals, our DFT code's and VASP's mean charges of an element differed by 0.01 e in the median, and by about 0.3 e at most, in perchlorates, where our DFT code's match a calculation with all the electrons."}, "notes": ["A Bader charge is not an oxidation state: in a salt it's usually smaller, and in an alloy it also counts how the atoms share the space.", "Our own script averages the atoms' charges, and gives any maximum of the density on a bond between two like atoms of a non-metal or metalloid to those atoms.", "Electrons between the atoms, as in an electride, count as an atom's unless the density has a maximum there.", "The values leave out spin–orbit coupling."], "structure": {"cell": {"a": 3.428, "b": 4.427, "c": 9.016}, "sites": [["Ta", "2a", 0, 0, 0], ["Nb", "4l", 0, 0.5, 0.2591], ["Pd", "2d", 0, 0, 0.5]], "relaxed_in": "r²SCAN", "starting_structure": "a calculated one, made by putting other elements into a structure from the Materials Project or the Crystallography Open Database and relaxing it with the learned potential PET-OMat"}, "values": {"mean_charges_e": {"Ta": 0.0, "Nb": 0.41, "Pd": -0.81}, "mean_basin_volumes_Å3": {"Ta": 17.9, "Nb": 16.2, "Pd": 18.0}}, "ground_state": {"method": "r²SCAN", "program": "our DFT code", "energy_above_hull_meV_per_atom": 27, "magnetic_order": "none"}, "run_times": {"this_property": ["Our DFT code, r²SCAN single point with Bader charges (4 atoms, 3,200 k-points): 33 s on 4 vCPUs (AMD EPYC)."]}}